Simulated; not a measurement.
{"formula": "Pb2YbSbO6", "space_group": "C2/m", "property": "electric field gradients and quadrupole couplings", "method": {"name": "r²SCAN", "program": "dft", "known_error": "In our tests on 74 crystals, none a known magnet or with a U, 83 quadrupole couplings lay typically 10% from the measured ones, but small ones can be far off, and in four salts with nearly degenerate d orbitals Fe's Mössbauer splittings were mostly 1.6 to 3 times too large."}, "notes": ["The gradients are for atoms at rest. Vzz is the tensor's principal value of largest size. A coupling is the size of eQVzz/h, for the isotope's tabulated quadrupole moment Q (Stone, IAEA, INDC(NDS)-0833, 2021). A site's number counts its element's sites in the structure's order.", "Spin–orbit coupling is left out, which can move the gradients at and beside Pb, Yb and Sb. In our tests it moved some heavy elements' by next to nothing, and Bi's in Bi₂Se₃ by over half.", "We haven't compared a gradient at Pb with measurement, so the known error doesn't cover it.", "The gradients are those of the magnetic state, whose order, uneven filling of the orbitals or slight distortion can give a site a gradient or an asymmetry that the structure's symmetry forbids. Where it makes a site's atoms differ, the largest is given. An NQR line leaves out the hyperfine field of that order, which would split it.", "The remaining notes are on the crystal's structure and ground state.", "r²SCAN binds trivalent Yb too weakly, by about 0.6 eV for each Yb atom beyond its usual error, and divalent YbCl₂ by 0.4, in our tests against measurement. It also puts Yb's filled 4f levels too high, which narrows the gap of a compound of divalent Yb or closes it.", "Beside the open 4f shell of trivalent Ce, Eu or Yb, the gap in r²SCAN usually opens at the 4f levels, and was 4 to 8 times too narrow in our tests on five oxides.", "With spin–orbit coupling a gap in r²SCAN is usually too narrow, so it needn't be nearer the real one than the gap without.", "r²SCAN can choose the wrong magnetic order, or give one to a crystal that really has none."], "caution": "Some of these results are doubtful; see the notes after them.", "values": {"sites": {"Pb": {"Vzz_1e21_V_per_m2": -5.23, "asymmetry": 0.55}, "Yb": {"Vzz_1e21_V_per_m2": null}, "Sb": {"Vzz_1e21_V_per_m2": -4.0, "asymmetry": 0.22, "Vzz_axis": "towards a neighbouring O", "isotope": "121Sb", "quadrupole_coupling_size_MHz": 52.5, "highest_NQR_line_MHz": 15.6}, "O1": {"Vzz_1e21_V_per_m2": 6.99, "asymmetry": 0.01, "isotope": "17O", "quadrupole_coupling_size_MHz": 4.33, "highest_NQR_line_MHz": 1.3}, "O2": {"Vzz_1e21_V_per_m2": 6.04, "asymmetry": 0.3, "isotope": "17O", "quadrupole_coupling_size_MHz": 3.74, "highest_NQR_line_MHz": 1.1}}}, "structure": {"cell": {"a": 9.981, "b": 5.833, "c": 5.9, "beta": 124.92}, "sites": [["Pb", "4i", 0.2461, 0, 0.7254], ["Yb", "2a", 0, 0, 0], ["Sb", "2d", 0, 0.5, 0.5], ["O", "4i", 0.2645, 0, 0.1955], ["O", "8j", 0.0451, 0.2597, 0.3107]], "relaxed_in": "r²SCAN", "starting_structure": "a guess, made by putting other elements into another crystal's structure, and relaxing or resizing it with learned potentials"}, "ground_state": {"method": "r²SCAN", "program": "dft", "energy_above_hull_meV_per_atom": 19, "magnetic_order": "ferromagnetic", "kind_of_order_is_decided_in_this_method": false}, "notes_on_the_results": {"notes": ["In 10²¹ V/m², Vzz comes out as −4.71 (asymmetry 0.96) at Yb. That isn't given as a value, since the f shell may be partly filled, and this calculation can't be relied on for which of its orbitals are filled.", "By Löwdin's projections, Sb's p orbital along the axis of Vzz holds 0.60 electrons, and the two across it 0.59 each on average. These counts move charge from anions to cations, so they compare only between sites with like neighbours, and to about 0.03 electron. In our tests an imbalance of under 0.2 electron followed the gradient poorly.", "Where the asymmetry is near 1, Vzz's sign and axis say little.", "The remaining notes are on the crystal's structure and ground state.", "Another structure of this formula, one built by analogy with a form of Pb₂TmSbO₆, in space group C2/c, lies 6 meV per atom below the crystal.", "The magnetic order is undecided, since the lowest states are too close to rank with confidence.", "The gap depends on the order: in r²SCAN and on the same k-points, another state, with opposed spins and no net moment, has a gap that is 0.06 eV wider."]}, "run_times": {"this_property": ["r²SCAN single point with electric field gradients (10 atoms, 300 k-points, spin-polarised): 55 s on 16 vCPUs (Intel Xeon).", "r²SCAN single point (10 atoms, 300 k-points, spin-polarised): 89 s on 16 vCPUs (Intel Xeon).", "Together these used 38 vCPU-minutes."]}}